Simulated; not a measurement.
{"formula": "NbCoIrAl", "space_group": "F-43m", "property": "relaxed structure and formation energy", "method": {"name": "r²SCAN", "program": "dft", "known_error": "On magnetic metals in our tests, it missed measured formation enthalpies by 0.08 eV per atom and volumes by 2% on average. Its competing phases and elements may have used any of our builds. Put on one zero, their energies agreed within 0.13 meV per atom in nine of ten, but about one magnetic run in fifty ended in another state."}, "notes": ["A learned potential took the relaxation's first steps, and DFT finished it. No distortion of lower symmetry was looked for, except any that an order of spins or orbitals brings, so the crystal may be unstable against one.", "The values with spin–orbit coupling rest on a further run, with no atom moved and the spins started along c. All the others leave it out.", "The hull is built from a list of measured and predicted phases of these elements, in the same method. Most of those were relaxed by a learned potential and then loosely by DFT, which in a few left the potential's cell as it was.", "In our tests the cohesive energies of 22 transition metals missed by 0.4 eV per atom on average, and a compound carries its elements' errors in proportion.", "Our list of phases has no other structure of this formula, so none was compared.", "r²SCAN puts the magnetic metals Cr, Fe and Co too low in energy beside many of their compounds, so one that has been made can seem unstable, most of all where that element is among its competing phases. In our tests, the formation energies of CoSb, Co₂P, Zr₂Co, HfCo₂, FeGe, FeSi and Cr₃Si lay about 0.1 to 0.2 eV per atom above measured ones, but those of Pt's alloys with Cr or Fe (CrPt₃, FePt, FePt₃ and Fe₃Pt) lay about as far below.", "r²SCAN can give a metal moments that are too large, or that the real one lacks, and can choose the wrong order."], "caution": "Some of these results are doubtful; see the notes after them.", "structure": {"cell": {"a": 6.128}, "sites": [["Nb", "4a", 0, 0, 0], ["Co", "4c", 0.25, 0.25, 0.25], ["Ir", "4d", 0.75, 0.75, 0.75], ["Al", "4b", 0.5, 0.5, 0.5]], "relaxed_in": "r²SCAN", "before_relaxation": {"source": "a calculated one from the Open Quantum Materials Database", "space_group": "F-43m", "cell": {"a": 6.153}, "sites": [["Nb", "4a", 0, 0, 0], ["Co", "4c", 0.25, 0.25, 0.25], ["Ir", "4d", 0.75, 0.75, 0.75], ["Al", "4b", 0.5, 0.5, 0.5]]}}, "values": {"formation_energy_eV_per_atom": -0.675, "energy_above_hull_meV_per_atom": 0, "cohesive_energy_eV_per_atom": 6.14, "band_gap_eV": 0.0, "states_at_fermi_level_per_eV_per_atom": 0.05, "unenhanced_sommerfeld_coefficient_mJ_per_K2_per_mol_of_atoms": 0.12, "density_g_per_cm3": 10.71, "volume_Å3_per_atom": 14.38, "magnetic_order": "ferromagnetic", "kind_of_order_is_decided_in_this_method": true, "net_moment_μB_per_formula_unit": 2.0, "formation_energy_with_spin_orbit_eV_per_atom": -0.672, "band_gap_with_spin_orbit_eV": 0.0, "states_at_fermi_level_with_spin_orbit_per_eV_per_atom": 0.06, "dimensions_of_bonding": 3, "is_polar": false, "nearest_neighbours_Å": {"Co–Al": 2.65, "Nb–Ir": 2.65}, "neighbours": {"Nb": "4 Ir at 2.65 Å, 4 Co at 2.65 Å and 6 Al at 3.06 Å", "Co": "4 Al at 2.65 Å, 4 Nb at 2.65 Å and 6 Ir at 3.06 Å", "Ir": "4 Nb at 2.65 Å, 4 Al at 2.65 Å and 6 Co at 3.06 Å", "Al": "4 Co at 2.65 Å, 4 Ir at 2.65 Å and 6 Nb at 3.06 Å"}, "lowest_mixture_of_other_formulas": [{"formula": "Co2NbAl", "space_group": "Fm-3m", "share_of_atoms": 0.5, "formation_energy_eV_per_atom": -0.458, "structure_is_from": "the Materials Project"}, {"formula": "Ir2NbAl", "space_group": "P4/mmm", "share_of_atoms": 0.5, "formation_energy_eV_per_atom": -0.874, "structure_is_from": "OQMD"}], "energy_above_that_mixture_meV_per_atom": -9}, "notes_on_the_results": {"notes": ["The states at the Fermi level are averaged over about 0.1 eV. Its bands overlap so little that this average may be what gives it most of them, so they and the Sommerfeld coefficient are only rough.", "The formation energy is relative to bcc Nb, ferromagnetic fcc Co (lower in r²SCAN than its usual form), fcc Ir and fcc Al.", "It has no gap, as the valence and conduction bands overlap, by at least 0.09 eV.", "With spin–orbit coupling it has no gap, as the valence and conduction bands, of both spins together, overlap by at least 0.07 eV. Without it there is none, as they overlap by at least 0.09 eV. The two overlaps come from different k-points, so a change in them needn't all be the coupling's."]}, "run_times": {"relaxation_and_ground_state": ["The learned potential PET-OMat, first guess at the structure, which DFT may not use (4 atoms): 8 s on 4 vCPUs (AMD EPYC).", "r²SCAN single point, 7 runs: from 6 s (4 atoms, 6×6×6 k-mesh, spin-polarised) to 21 s (8 atoms, 512 k-points, spin-polarised, light settings) on 4 vCPUs (AMD EPYC), summing to 80 s.", "r²SCAN single point, 3 runs (16 atoms, spin-polarised): from 13 s (256 k-points, light settings) to 36 s (1,024 k-points) on 16 vCPUs (AMD EPYC), summing to 63 s.", "r²SCAN relaxation (4 atoms, 9×9×9 k-mesh, spin-polarised, 4 steps): 11 s on 4 vCPUs (AMD EPYC).", "r²SCAN relaxation, 4 runs (spin-polarised): from 10 s (4 atoms, 16×16×16 k-mesh, 4 steps) to 70 s (16 atoms, 1,024 k-points, 3 steps) on 16 vCPUs (AMD EPYC), summing to 1.7 min.", "r²SCAN single point with band energies, 3 runs (4 atoms, 16×16×16 k-mesh, spin-polarised): from 18 s (bands at 14 k-points) to 27 s (bands at 132 k-points) on 4 vCPUs (AMD EPYC), summing to 65 s.", "r²SCAN single point with band energies (4 atoms, 16×16×16 k-mesh, bands at 414 k-points, spin-polarised): 11 s on 16 vCPUs (AMD EPYC).", "r²SCAN single point with density of states (4 atoms, 13×13×13 k-mesh, spin-polarised): 18 s on 4 vCPUs (AMD EPYC).", "r²SCAN+SOC single point with density of states (4 atoms, 13×13×13 k-mesh): 24 s on 16 vCPUs (AMD EPYC).", "r²SCAN+SOC single point with band energies (4 atoms, 13×13×13 k-mesh, bands at 12 k-points): 61 s on 4 vCPUs (AMD EPYC).", "Together these used 69 vCPU-minutes."]}}